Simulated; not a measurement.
{"formula": "Ru6GaAl5", "space_group": "Immm", "property": "plasma frequency and Fermi velocity", "method": {"name": "r²SCAN", "program": "The DFT code and BoltzTraP2 26.3.1", "known_error": "In our tests on 28 metals, its plasma frequencies missed the measured ones by 13% in the median and were mostly too high, most of all in the magnets Fe and FeSn, at 1.7 and 2.6 times the measured."}, "notes": ["BoltzTraP2 interpolated the bands from 12926 irreducible k-points. The sums over the Fermi surface are at 300 K, without spin–orbit coupling. The plasma frequency is Drude's, unscreened. All electrons are taken to have one mean free path λ, which isn't calculated. Correlations that make electrons heavier are left out."], "structure": {"cell": {"a": 4.221, "b": 5.969, "c": 12.662}, "sites": [["Ru", "4g", 0, 0.2483, 0], ["Ru", "8l", 0, 0.2508, 0.3338], ["Ga", "2b", 0, 0.5, 0.5], ["Al", "2c", 0.5, 0.5, 0], ["Al", "4i", 0, 0, 0.1688], ["Al", "4j", 0.5, 0, 0.3336]], "relaxed_in": "r²SCAN", "starting_structure": "a calculated one from the Alexandria database"}, "values": {"plasma_frequency_eV": 6.73, "rms_fermi_velocity_1e5_m_per_s": 5.41, "resistivity_times_mean_free_path_1e-16_ohm_m2": 6.57, "lowest_plasma_frequency_eV": 6.51, "highest_plasma_frequency_eV": 7.02, "resistivity_times_mean_free_path_along_best_axis_1e-16_ohm_m2": 6.24, "resistivity_times_mean_free_path_along_worst_axis_1e-16_ohm_m2": 7.07}, "ground_state": {"method": "r²SCAN", "program": "dft", "energy_above_hull_meV_per_atom": 0, "magnetic_order": "none"}, "notes_on_the_results": {"notes": ["The plasma frequency is 7.02 eV along a, 6.66 along b and 6.51 along c, with a root mean square of 6.73. On their own k-mesh, these sums have 0.79 states per eV and atom at the Fermi level.", "The resistivity times λ is 6.24 × 10⁻¹⁶ Ω m² along a, 6.47 along b and 7.07 along c, with a harmonic mean of 6.57."]}, "run_times": {"this_property": ["r²SCAN single point with band energies, 24 runs (12 atoms, 320 k-points): from 8 s (bands at 93 k-points) to 35 s (bands at 1,292 k-points) on 16 vCPUs (AMD EPYC), summing to 9.1 min.", "BoltzTraP2, band interpolation and Boltzmann transport, 4 runs (12 atoms): from 15 s (10 bands, 93 irreducible k-points) to 40 s (11 bands, 1,513 irreducible k-points) on 4 vCPUs (AMD EPYC), summing to 96 s.", "BoltzTraP2, band interpolation and Boltzmann transport, 2 runs (12 atoms, 11 bands): 66 s (4,232 irreducible k-points) and 6.9 min (12,926 irreducible k-points) on 32 vCPUs.", "Together these used 6.8 vCPU-hours."]}}